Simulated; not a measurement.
{"formula": "Ca2CuNSe", "space_group": "P4/mmm", "property": "infrared spectrum", "method": {"name": "r²SCAN, from the harmonic vibrations at Γ and the Born charges", "program": "dft", "known_error": "In our tests of r²SCAN on 200 measured infrared and Raman lines of 41 crystals, half of the frequencies were within 1.6% and nine in ten within 7%, soft ones worst, but no intensity was compared with a measurement."}, "notes": ["By symmetry, the optical modes are 3A2u + 4Eu, seen in infrared spectra alone; and B2u, seen in neither.", "Only a few kinds of bond are examined in naming a mode's motion, so it may also stretch others.", "The lines are at their harmonic, transverse frequencies. Stability away from Γ wasn't calculated. Intensities are areas, averaged over directions and for a mole of the formula as it's written. A relative one has the largest as 100, and is null where symmetry forbids the line. Brackets give the direction of the field that is absorbed. Only the main shares of the kinetic energy are given.", "The remaining notes are on the crystal's structure and ground state.", "r²SCAN puts Cu's and Ag's filled d levels too high, so such a compound's gap is typically 0.6 to 1.1 eV too narrow, and can close."], "structure": {"cell": {"a": 4.934, "c": 3.751}, "sites": [["Ca", "2e", 0, 0.5, 0.5], ["Cu", "1a", 0, 0, 0], ["N", "1b", 0, 0, 0.5], ["Se", "1c", 0.5, 0.5, 0]], "relaxed_in": "r²SCAN", "starting_structure": "a calculated one from the Alexandria database"}, "values": {"infrared_active_lines": 7, "strongest_line_cm-1": 666, "its_intensity_km_per_mol": 1253, "total_intensity_km_per_mol": 3296, "highest_polar_longitudinal_frequency_cm-1": 732, "lines": [{"frequency_cm-1": 102, "symmetry": "B2u", "relative_intensity": null, "raman_active": false, "kinetic_energy": "Ca 100%"}, {"frequency_cm-1": 104, "symmetry": "Eu (⊥ c)", "relative_intensity": 1, "raman_active": false, "kinetic_energy": "Cu 60%, Se 33%"}, {"frequency_cm-1": 112, "symmetry": "A2u (∥ c)", "relative_intensity": 3, "raman_active": false, "kinetic_energy": "Se 60%, Cu 31%"}, {"frequency_cm-1": 143, "symmetry": "Eu (⊥ c)", "relative_intensity": 38, "raman_active": false, "kinetic_energy": "Ca 55%, Se 33%"}, {"frequency_cm-1": 167, "symmetry": "A2u (∥ c)", "relative_intensity": 34, "raman_active": false, "kinetic_energy": "Ca 63%, Cu 25%"}, {"frequency_cm-1": 213, "symmetry": "Eu (⊥ c)", "relative_intensity": 8, "raman_active": false, "kinetic_energy": "Ca 77%, N 18%"}, {"frequency_cm-1": 293, "symmetry": "Eu (⊥ c)", "relative_intensity": 79, "raman_active": false, "kinetic_energy": "N 72%, Ca 28%"}, {"frequency_cm-1": 666, "symmetry": "A2u (∥ c)", "relative_intensity": 100, "raman_active": false, "kinetic_energy": "N 83%, Cu 17%", "motion": "stretches Cu–N"}]}, "ground_state": {"method": "r²SCAN", "program": "dft", "energy_above_hull_meV_per_atom": 83, "magnetic_order": "none"}, "notes_on_the_results": {"notes": ["The Born charges, as means over directions and each element's atoms, are 2.62 for Ca, 0.33 for Cu, −2.90 for N and −2.67 for Se. A line's dipole needn't follow from the mean Born charges, since their principal values run from −0.50 to 1.99 for Cu and from −4.27 to −2.22 for N."]}, "run_times": {"this_property": ["r²SCAN DFPT Γ-point phonons, permittivity and Born charges with their ground state (5 atoms, 250 k-points, further k-points of its own for the field's response): 24 s on 16 vCPUs (Intel Xeon)."]}}